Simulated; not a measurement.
{"material": "ReSi on AlGaAs₂(001)", "family": "metallic compounds on III–V and II–VI semiconductors", "design": {"semiconductor": "AlGaAs2", "face": "(001)", "contact": "ReSi"}, "name": "ReSi on AlGaAs₂(001)", "semiconductor": "AlGaAs2", "semiconductor_face": "(001)", "contact": "ReSi", "contact_structure": "relaxed from COD 4124670", "contact_space_group": "P2_13", "spin": "none, so any magnetic order is left out", "terminating_element": null, "segregated_element": null, "method": "Periodic cells of alternating semiconductor and contact, each with two interfaces and its own orientation of the contact, which takes the strain. The learned potential PET-MAD chose each cell's endings and arrangement. Our DFT code then relaxed all but the semiconductor's middle in r²SCAN (PAW, 480 eV). A barrier joins r²SCAN's Fermi level to the bulk's HSE06 band edges through the electrostatic potential in that middle, with spin–orbit coupling in the valence edge. It and the interface energy are means of the cell's two interfaces. The interface energy is against the bulk semiconductor and the strained contact, whose strain energy is the learned potential's, at the chemical potentials given, which are in the middle of any range that is left free, and against the pure element for any added atoms. That with no reservoir has each cell at the potentials that favour it least, of those that the two crystals allow with the difference between the two mixed elements held as given. A relaxation has settled once its forces are under 0.12 eV/Å and the next step promises under 0.03 eV, or once they are under 0.35 eV/Å and two steps have gained under 0.03 eV.", "check_against_measurements": {"summary": "This method failed its comparison with measurements on such contacts. Against 47 published barriers of cleanly laid contacts on III–V crystals, nearly all pure metals and two on an antimony-covered face, it was 0.30 eV off (root mean square), and 0.19 eV too low on average. The difference between two contacts on one crystal was 0.22 eV off, which is worse than the 0.17 eV of predicting none, though the difference between two semiconductors under one metal did beat that. These compounds, the ordered alloys and interface energies are unchecked. So these values are this method's, and aren't known to be a real contact's.", "properties": {}}, "notes": ["arsenic's chemical potential is against its layers as r²SCAN relaxed them, which lie much further apart than in grey arsenic", "every interface is clean and at 0 K; the search lets the outer 3 to 4 Å of each crystal mix, which for a reactive metal can take up most or all of the contact, as that may be only 11 Å thick", "the search is short and can miss the lowest arrangement, and the barriers have no image lowering or band bending", "the k-mesh is shifted to leave out the zone's centre, so states at a band's very edge aren't sampled; a negative barrier means that the Fermi level lies in the band, and its size is rough", "VASP supplied the band edges' small steps from the k-mesh to the true extrema, and the spin–orbit shift", "the two mixed elements' chemical potentials differ as the energies of formation of AlAs and GaAs do, or as nearly as the contact allows", "AlGaAs₂ is an ordered crystal, which stands for the alloy with equal parts", "a parent compound's calculated gap is 0.2 to 0.4 eV too narrow, so this crystal's is probably narrower than the real alloy's"], "caution": "Some of these results are doubtful; see the notes after them.", "electron_barrier_eV": 1.1, "hole_barrier_eV": 0.64, "hse06_band_gap_eV": 1.74, "interface_energy_J_per_m2": 1.67, "interface_energy_with_no_reservoir_J_per_m2": 1.96, "values_are": "means over the cells", "cells_without_a_result": 0, "barrier_standard_error_eV": 0.1, "barrier_standard_error_is": "from the 0.14 eV by which such a contact's cells usually scatter", "chemical_potentials_against_the_elements_eV": {"Al": -0.79, "Ga": -0.45, "As": -0.45, "Re": -0.29, "Si": -0.29}, "cells": [{"contact_face": "(110)", "contact_strains_percent": [3.1, -2.8], "area_angstrom2": 96.7, "formula": "Al26As55Ga28Re41Si48", "electron_barrier_eV": 1.16, "hole_barrier_eV": 0.58, "interface_energy_J_per_m2": 1.62, "k_mesh": [4, 2, 1], "largest_force_eV_per_angstrom": 0.098, "relaxation_settled": true, "thickest_mixed_layer_angstrom": 0.5, "contact_atoms": 89, "contact_atoms_over_3.6_angstrom_from_the_semiconductors": 53, "structure_from_the_learned_potential": {"lattice_angstrom": [[8.029, 0.0, 0.0], [0.0, 12.044, 0.0], [2.62, -0.239, 38.599]], "species": ["Re", "Re", "Re", "Re", "Re", "Re", "Si", "Si", "Re", "Re", "Si", "Re", "Si", "Si", "Si", "Si", "Si", "Si", "Si", "Si", "Si", "Re", "Re", "Re", "Ga", "Al", "Ga", "Ga", "Ga", "As", "As", "As", "As", "As", "As", "Al", "Al", "Al", "Al", "Al", "Al", "As", "As", "As", "As", "As", "As", "Ga", "Ga", "Ga", "Ga", "Ga", "Ga", "As", "As", "As", "As", "As", "As", "Al", "Al", "Al", "Al", "Al", "Al", "As", "As", "As", "As", "As", "As", "Ga", "Ga", "Ga", "Ga", "Ga", "Ga", "As", "As", "As", "As", "As", "As", "Al", "Al", "Al", "Al", "Al", "Al", "As", "As", "As", "As", "As", "As", "Ga", "Ga", "Ga", "Ga", "Ga", "Ga", "As", "As", "As", "As", "As", "As", "Al", "Al", "Al", "Al", "Al", "Al", "As", "As", "As", "As", "As", "As", "Ga", "Ga", "Ga", "Ga", "Ga", "Ga", "As", "As", "As", "As", "As", "As", "Al", "Si", "Si", "Re", "Re", "As", "Si", "Si", "Si", "Si", "Si", "Si", "Si", "Re", "Si", "Re", "Re", "Si", "Si", "Re", "Re", "Re", "Re", "Re", "Re", "Si", "Si", "Si", "Re", "Re", "Re", "Si", "Si", "Si", "Si", "Si", "Si", "Si", "Si", "Si", "Re", "Re", "Re", "Re", "Re", "Re", "Re", "Re", "Re", "Si", "Si", "Si", "Re", "Re", "Re", "Si", "Si", "Si", "Si", "Si", "Si", "Si", "Si", "Si", "Re", "Re", "Re"], "cartesian_positions_angstrom": [[2.596, 10.807, -16.386], [5.303, 6.788, -16.346], [7.955, 2.793, -16.302], [5.284, 9.792, -16.254], [2.598, 1.788, -16.195], [8.001, 5.721, -16.198], [4.346, 0.171, -15.537], [7.088, 8.212, -15.517], [6.726, 0.269, -15.344], [1.416, 8.271, -15.301], [1.705, 4.179, -15.292], [4.081, 4.288, -15.24], [0.75, 10.713, -14.709], [3.444, 6.737, -14.673], [6.06, 2.751, -14.589], [6.089, 5.708, -14.253], [3.369, 9.702, -14.239], [0.605, 1.69, -14.184], [6.14, 10.461, -13.941], [0.866, 6.346, -13.915], [3.308, 2.468, -13.82], [5.384, 8.223, -13.83], [2.577, 0.154, -13.815], [7.939, 4.153, -13.636], [5.084, 0.69, -13.156], [7.995, 8.714, -13.019], [3.939, 4.713, -12.562], [0.412, 11.349, -12.254], [3.79, 7.267, -12.088], [1.676, 3.947, -11.641], [6.228, 4.058, -11.573], [6.06, 8.063, -11.282], [1.669, 7.996, -11.218], [2.498, 11.985, -11.232], [6.321, 0.064, -11.198], [1.985, 2.035, -10.036], [6.066, 5.955, -9.996], [1.828, 5.88, -9.981], [6.147, 2.166, -9.943], [5.973, 10.06, -9.867], [2.041, 9.993, -9.864], [3.963, 5.969, -8.65], [4.042, 2.083, -8.624], [0.064, 2.042, -8.488], [8.022, 10.065, -8.498], [7.969, 5.994, -8.449], [4.012, 10.018, -8.441], [4.017, 4.031, -7.128], [4.017, 0.063, -7.131], [4.011, 7.956, -7.119], [-0.001, 8.035, -7.085], [8.03, 0.022, -7.079], [0.005, 4.015, -7.033], [6.013, 0.015, -5.676], [6.003, 4.01, -5.659], [6.013, 8.015, -5.672], [2.02, 0.014, -5.675], [2.034, 4.018, -5.657], [2.013, 8.018, -5.673], [6.022, 10.037, -4.256], [6.022, 2.007, -4.256], [6.022, 6.022, -4.256], [2.007, 10.037, -4.256], [2.007, 2.007, -4.256], [2.007, 6.022, -4.256], [0.0, 10.037, -2.844], [0.0, 2.007, -2.844], [0.0, 6.022, -2.844], [4.015, 10.037, -2.844], [4.015, 2.007, -2.844], [4.015, 6.022, -2.844], [0.0, 0.0, -1.422], [8.029, 4.015, -1.422], [8.029, 8.029, -1.422], [4.015, 12.044, -1.422], [4.015, 4.015, -1.422], [4.015, 8.029, -1.422], [6.022, 0.0, 0.0], [6.022, 4.015, 0.0], [6.022, 8.029, 0.0], [2.007, 0.0, 0.0], [2.007, 4.015, 0.0], [2.007, 8.029, 0.0], [6.022, 10.037, 1.411], [6.022, 2.007, 1.411], [6.022, 6.022, 1.411], [2.007, 10.037, 1.411], [2.007, 2.007, 1.411], [2.007, 6.022, 1.411], [0.0, 10.037, 2.822], [0.0, 2.007, 2.822], [0.0, 6.022, 2.822], [4.015, 10.037, 2.822], [4.015, 2.007, 2.822], [4.015, 6.022, 2.822], [0.0, 0.0, 4.245], [8.029, 4.015, 4.245], [8.029, 8.029, 4.245], [4.015, 12.044, 4.245], [4.015, 4.015, 4.245], [4.015, 8.029, 4.245], [6.003, -0.001, 5.677], [6.007, 4.006, 5.642], [6.01, 8.029, 5.675], [2.029, 0.008, 5.688], [2.026, 3.998, 5.678], [2.019, 8.022, 5.679], [5.996, 5.996, 7.056], [5.967, 2.024, 7.068], [2.045, 6.004, 7.087], [2.043, 10.035, 7.089], [6.0, 10.036, 7.093], [2.046, 2.01, 7.126], [8.017, 5.953, 8.401], [7.986, 2.015, 8.413], [0.011, 10.046, 8.443], [4.042, 5.986, 8.546], [4.021, 9.999, 8.579], [4.041, 2.062, 8.616], [0.07, 7.972, 9.747], [7.988, 0.04, 9.829], [7.916, 3.973, 9.855], [4.031, 0.004, 9.964], [4.148, 7.954, 10.023], [3.962, 4.072, 10.124], [1.988, 7.81, 11.224], [1.924, 0.175, 11.235], [6.297, 8.049, 11.363], [6.072, 11.783, 11.361], [1.752, 4.105, 11.435], [6.102, 4.146, 11.463], [1.539, 10.046, 12.272], [6.834, 6.101, 12.738], [1.481, 2.042, 12.815], [6.734, 9.899, 13.136], [1.397, 6.057, 13.163], [3.879, 2.463, 13.297], [4.391, 9.725, 13.365], [3.49, 4.846, 13.597], [6.326, 0.32, 13.621], [0.594, 8.292, 13.818], [6.206, 3.531, 13.986], [3.277, 7.404, 14.11], [0.518, 11.398, 14.192], [7.961, 1.866, 14.643], [0.719, 4.232, 14.678], [2.494, 9.912, 14.724], [5.306, 5.921, 14.739], [6.067, 8.2, 14.786], [3.275, 0.126, 15.04], [5.219, 1.571, 15.384], [2.523, 2.486, 15.515], [5.239, 10.529, 15.577], [7.946, 6.502, 15.631], [2.575, 5.558, 15.766], [7.886, 9.549, 15.797], [1.655, 8.006, 16.462], [4.339, 3.97, 16.331], [6.933, 12.102, 16.396], [3.996, 7.981, 16.498], [6.704, 3.961, 16.452], [1.27, 12.016, 16.53], [0.604, 2.354, 17.053], [3.303, 10.354, 17.098], [5.983, 6.315, 17.104], [0.679, 5.332, 17.538], [3.319, 1.383, 17.502], [6.008, 9.386, 17.532], [3.332, 6.21, 18.169], [6.006, 2.238, 18.103], [0.614, 10.238, 18.191], [2.594, 3.893, 18.123], [5.211, 12.002, 18.12], [7.913, 7.906, 18.176], [5.265, 4.51, 18.943], [7.886, 0.543, 18.96], [2.581, 8.523, 18.972], [7.929, 3.515, 19.066], [2.529, 11.56, 19.052], [5.247, 7.525, 19.054], [7.029, 5.988, 19.804], [1.649, 1.988, 19.837], [4.317, 10.046, 19.791], [1.353, 5.977, 19.825], [3.99, 1.99, 19.824], [6.662, 10.035, 19.807], [5.966, 0.351, 20.455], [0.653, 8.323, 20.469], [3.346, 4.322, 20.467], [6.005, 3.427, 20.972], [0.667, 11.437, 20.92], [3.362, 7.385, 20.949], [0.631, 4.249, 21.553], [3.29, 0.239, 21.534], [5.974, 8.252, 21.528], [7.914, 1.949, 21.545], [2.56, 9.939, 21.504], [5.269, 5.919, 21.495]]}, "structure_relaxed_in_r2scan": {"lattice_angstrom": [[8.029, 0.0, 0.0], [0.0, 12.044, 0.0], [2.655, -0.263, 38.617]], "species": ["Re", "Re", "Re", "Re", "Re", "Re", "Si", "Si", "Re", "Re", "Si", "Re", "Si", "Si", "Si", "Si", "Si", "Si", "Si", "Si", "Si", "Re", "Re", "Re", "Ga", "Al", "Ga", "Ga", "Ga", "As", "As", "As", "As", "As", "As", "Al", "Al", "Al", "Al", "Al", "Al", "As", "As", "As", "As", "As", "As", "Ga", "Ga", "Ga", "Ga", "Ga", "Ga", "As", "As", "As", "As", "As", "As", "Al", "Al", "Al", "Al", "Al", "Al", "As", "As", "As", "As", "As", "As", "Ga", "Ga", "Ga", "Ga", "Ga", "Ga", "As", "As", "As", "As", "As", "As", "Al", "Al", "Al", "Al", "Al", "Al", "As", "As", "As", "As", "As", "As", "Ga", "Ga", "Ga", "Ga", "Ga", "Ga", "As", "As", "As", "As", "As", "As", "Al", "Al", "Al", "Al", "Al", "Al", "As", "As", "As", "As", "As", "As", "Ga", "Ga", "Ga", "Ga", "Ga", "Ga", "As", "As", "As", "As", "As", "As", "Al", "Si", "Si", "Re", "Re", "As", "Si", "Si", "Si", "Si", "Si", "Si", "Si", "Re", "Si", "Re", "Re", "Si", "Si", "Re", "Re", "Re", "Re", "Re", "Re", "Si", "Si", "Si", "Re", "Re", "Re", "Si", "Si", "Si", "Si", "Si", "Si", "Si", "Si", "Si", "Re", "Re", "Re", "Re", "Re", "Re", "Re", "Re", "Re", "Si", "Si", "Si", "Re", "Re", "Re", "Si", "Si", "Si", "Si", "Si", "Si", "Si", "Si", "Si", "Re", "Re", "Re"], "cartesian_positions_angstrom": [[2.526, 10.829, -16.404], [5.263, 6.779, -16.345], [7.922, 2.783, -16.289], [5.301, 9.822, -16.286], [2.588, 1.851, -16.191], [8.008, 5.741, -16.193], [4.332, 0.148, -15.614], [7.077, 8.201, -15.58], [6.709, 0.296, -15.383], [1.399, 8.296, -15.337], [1.7, 4.193, -15.319], [4.076, 4.3, -15.302], [0.723, 10.703, -14.687], [3.397, 6.714, -14.658], [6.049, 2.756, -14.578], [6.068, 5.677, -14.306], [3.336, 9.73, -14.279], [0.616, 1.738, -14.19], [6.229, 10.43, -14.001], [0.95, 6.324, -13.938], [3.398, 2.479, -13.82], [5.335, 8.233, -13.89], [2.562, 0.184, -13.848], [7.928, 4.152, -13.618], [5.129, 0.66, -13.205], [8.057, 8.696, -13.001], [3.915, 4.65, -12.527], [0.464, 11.368, -12.207], [3.824, 7.208, -12.127], [1.642, 3.966, -11.583], [6.202, 4.039, -11.554], [6.115, 8.064, -11.357], [1.748, 7.989, -11.212], [2.595, 11.979, -11.234], [6.337, 0.078, -11.213], [1.986, 2.017, -10.044], [6.049, 5.961, -10.014], [1.814, 5.886, -9.943], [6.125, 2.17, -9.923], [5.976, 10.057, -9.903], [2.048, 10.005, -9.866], [3.961, 5.975, -8.625], [4.028, 2.075, -8.601], [0.065, 2.036, -8.489], [8.019, 10.052, -8.505], [7.939, 6.002, -8.443], [4.025, 10.016, -8.444], [4.015, 4.033, -7.117], [4.021, 0.052, -7.126], [4.013, 7.961, -7.11], [-0.008, 8.042, -7.078], [8.028, 0.013, -7.085], [-0.002, 4.01, -7.036], [6.016, 0.012, -5.677], [6.002, 4.009, -5.661], [6.011, 8.019, -5.67], [2.018, 0.01, -5.682], [2.025, 4.019, -5.663], [2.009, 8.021, -5.677], [6.022, 10.037, -4.256], [6.022, 2.007, -4.256], [6.022, 6.022, -4.256], [2.007, 10.037, -4.256], [2.007, 2.007, -4.256], [2.007, 6.022, -4.256], [0.0, 10.037, -2.844], [0.0, 2.007, -2.844], [0.0, 6.022, -2.844], [4.015, 10.037, -2.844], [4.015, 2.007, -2.844], [4.015, 6.022, -2.844], [0.0, 0.0, -1.422], [8.029, 4.015, -1.422], [8.029, 8.029, -1.422], [4.015, 12.044, -1.422], [4.015, 4.015, -1.422], [4.015, 8.029, -1.422], [6.022, 0.0, 0.0], [6.022, 4.015, 0.0], [6.022, 8.029, 0.0], [2.007, 0.0, 0.0], [2.007, 4.015, 0.0], [2.007, 8.029, 0.0], [6.022, 10.037, 1.411], [6.022, 2.007, 1.411], [6.022, 6.022, 1.411], [2.007, 10.037, 1.411], [2.007, 2.007, 1.411], [2.007, 6.022, 1.411], [0.0, 10.037, 2.822], [0.0, 2.007, 2.822], [0.0, 6.022, 2.822], [4.015, 10.037, 2.822], [4.015, 2.007, 2.822], [4.015, 6.022, 2.822], [0.0, 0.0, 4.245], [8.029, 4.015, 4.245], [8.029, 8.029, 4.245], [4.015, 12.044, 4.245], [4.015, 4.015, 4.245], [4.015, 8.029, 4.245], [6.003, -0.002, 5.671], [6.007, 4.012, 5.635], [6.008, 8.029, 5.673], [2.025, 0.003, 5.677], [2.025, 4.003, 5.67], [2.016, 8.017, 5.675], [5.988, 5.995, 7.06], [5.962, 2.027, 7.057], [2.037, 6.002, 7.097], [2.042, 10.031, 7.083], [5.992, 10.038, 7.096], [2.048, 2.007, 7.109], [8.005, 5.956, 8.411], [7.987, 2.021, 8.396], [0.01, 10.044, 8.438], [4.035, 5.989, 8.56], [4.012, 10.004, 8.581], [4.037, 2.06, 8.606], [0.055, 7.979, 9.758], [7.977, 0.048, 9.799], [7.918, 3.962, 9.855], [4.03, 0.01, 9.966], [4.138, 7.967, 10.038], [3.908, 4.056, 10.128], [1.973, 7.824, 11.235], [1.913, 0.18, 11.214], [6.274, 8.062, 11.364], [6.085, 11.792, 11.347], [1.726, 4.114, 11.447], [6.079, 4.157, 11.455], [1.533, 10.07, 12.282], [6.808, 6.108, 12.731], [1.454, 2.006, 12.798], [6.704, 9.916, 13.157], [1.392, 6.067, 13.19], [3.857, 2.473, 13.28], [4.355, 9.702, 13.362], [3.495, 4.855, 13.612], [6.318, 0.339, 13.601], [0.604, 8.304, 13.821], [6.176, 3.56, 13.959], [3.292, 7.385, 14.13], [0.482, 11.384, 14.198], [7.926, 1.882, 14.65], [0.727, 4.214, 14.686], [2.484, 9.931, 14.758], [5.304, 5.936, 14.77], [6.054, 8.209, 14.825], [3.314, 0.125, 15.048], [5.216, 1.553, 15.423], [2.524, 2.496, 15.572], [5.22, 10.517, 15.607], [7.974, 6.461, 15.65], [2.58, 5.56, 15.798], [7.889, 9.517, 15.802], [1.664, 8.007, 16.501], [4.37, 3.972, 16.354], [6.937, 12.083, 16.414], [4.0, 8.008, 16.517], [6.734, 3.972, 16.422], [1.273, 12.013, 16.517], [0.604, 2.354, 17.059], [3.305, 10.391, 17.127], [5.997, 6.328, 17.122], [0.678, 5.345, 17.585], [3.284, 1.388, 17.532], [6.014, 9.398, 17.55], [3.336, 6.22, 18.187], [6.023, 2.26, 18.074], [0.596, 10.234, 18.19], [2.618, 3.898, 18.139], [5.208, 12.051, 18.127], [7.909, 7.883, 18.19], [5.288, 4.522, 18.922], [7.904, 0.559, 18.961], [2.596, 8.546, 18.977], [7.94, 3.506, 19.073], [2.504, 11.566, 19.067], [5.249, 7.526, 19.05], [7.067, 5.981, 19.788], [1.668, 2.003, 19.84], [4.33, 10.07, 19.763], [1.398, 5.973, 19.854], [4.008, 1.997, 19.847], [6.665, 10.046, 19.81], [5.974, 0.363, 20.466], [0.652, 8.31, 20.458], [3.38, 4.339, 20.476], [6.01, 3.427, 20.936], [0.661, 11.444, 20.907], [3.358, 7.393, 20.943], [0.659, 4.239, 21.53], [3.317, 0.253, 21.518], [6.005, 8.298, 21.513], [7.921, 1.934, 21.569], [2.577, 9.957, 21.517], [5.313, 5.976, 21.505]]}}, {"contact_face": "(110)", "contact_strains_percent": [3.1, -2.8], "area_angstrom2": 96.7, "formula": "Al26As48Ga28Re42Si48", "electron_barrier_eV": 1.04, "hole_barrier_eV": 0.7, "interface_energy_J_per_m2": 1.72, "rough_electron_barriers_at_the_semiconductors_upper_and_lower_faces_from_the_field_in_its_middle_eV": [1.1, 0.98], "k_mesh": [4, 2, 1], "largest_force_eV_per_angstrom": 0.065, "relaxation_settled": true, "thickest_mixed_layer_angstrom": 0.0, "contact_atoms": 90, "contact_atoms_over_3.6_angstrom_from_the_semiconductors": 55, "structure_from_the_learned_potential": {"lattice_angstrom": [[8.029, 0.0, 0.0], [0.0, 12.044, 0.0], [-1.788, -4.82, 37.184]], "species": ["Re", "Re", "Re", "Re", "Re", "Re", "Si", "Re", "Si", "Re", "Si", "Re", "Si", "Si", "Si", "Si", "Si", "Si", "Si", "Si", "Re", "Re", "Si", "Re", "Ga", "Ga", "Ga", "Ga", "As", "As", "As", "As", "As", "As", "Al", "Al", "Al", "Al", "Al", "Al", "As", "As", "As", "As", "As", "As", "Ga", "Ga", "Ga", "Ga", "Ga", "Ga", "As", "As", "As", "As", "As", "As", "Al", "Al", "Al", "Al", "Al", "Al", "As", "As", "As", "As", "As", "As", "Ga", "Ga", "Ga", "Ga", "Ga", "Ga", "As", "As", "As", "As", "As", "As", "Al", "Al", "Al", "Al", "Al", "Al", "As", "As", "As", "As", "As", "As", "Ga", "Ga", "Ga", "Ga", "Ga", "Ga", "As", "As", "As", "As", "As", "As", "Al", "Al", "Al", "Al", "Al", "Al", "As", "As", "As", "As", "As", "As", "Ga", "Ga", "Ga", "Ga", "Ga", "Ga", "Al", "Al", "Si", "Re", "Si", "Re", "Si", "Re", "Si", "Si", "Si", "Si", "Si", "Si", "Re", "Re", "Re", "Si", "Si", "Si", "Re", "Re", "Re", "Re", "Re", "Re", "Re", "Re", "Re", "Si", "Si", "Si", "Si", "Si", "Si", "Si", "Si", "Si", "Re", "Re", "Re", "Si", "Si", "Si", "Re", "Re", "Re", "Re", "Re", "Re", "Re", "Re", "Re", "Si", "Si", "Si", "Si", "Si", "Si", "Si", "Si", "Si", "Re", "Re", "Re", "Si", "Si", "Si"], "cartesian_positions_angstrom": [[3.067, 3.005, -16.275], [5.74, 7.013, -16.254], [0.434, 11.032, -16.271], [0.441, 8.026, -16.139], [3.102, -0.018, -16.155], [5.704, 3.97, -16.049], [7.63, 5.749, -15.379], [5.843, 11.439, -15.292], [2.279, 9.721, -15.238], [0.408, 3.47, -15.194], [4.876, 1.668, -15.193], [3.094, 7.38, -15.105], [7.852, 0.999, -14.738], [5.194, 8.966, -14.683], [2.433, 4.891, -14.613], [2.209, 1.934, -14.272], [7.741, 9.785, -14.223], [4.987, 5.772, -14.181], [3.976, 11.129, -13.865], [6.556, 3.042, -13.751], [6.984, 7.419, -13.73], [1.651, 11.645, -13.718], [1.309, 7.57, -13.494], [4.155, 3.412, -13.481], [0.09, 5.036, -12.864], [7.156, 11.764, -12.857], [4.177, 7.854, -12.695], [3.631, 1.125, -12.224], [2.198, 4.175, -11.631], [5.954, 3.923, -11.488], [6.245, 7.948, -11.349], [2.202, 8.129, -11.304], [1.572, 0.101, -11.217], [5.617, 12.034, -11.119], [1.915, 2.229, -10.03], [2.178, 6.042, -9.995], [6.05, 5.963, -9.967], [5.971, 9.947, -9.907], [1.995, 10.125, -9.886], [6.028, 2.046, -9.862], [0.091, 5.964, -8.617], [3.944, 2.066, -8.557], [7.999, 10.028, -8.518], [4.09, 6.009, -8.489], [0.005, 2.075, -8.49], [3.99, 10.0, -8.476], [0.006, 7.984, -7.144], [4.005, 0.034, -7.126], [-0.002, 0.011, -7.104], [0.012, 4.052, -7.07], [4.014, 4.011, -7.071], [4.015, 8.007, -7.052], [6.013, 0.012, -5.687], [6.028, 4.019, -5.659], [6.047, 8.02, -5.673], [2.008, 0.001, -5.68], [2.013, 4.02, -5.651], [1.989, 8.016, -5.672], [6.022, 10.037, -4.256], [6.022, 2.007, -4.256], [6.022, 6.022, -4.256], [2.007, 10.037, -4.256], [2.007, 2.007, -4.256], [2.007, 6.022, -4.256], [0.0, 10.037, -2.844], [0.0, 2.007, -2.844], [0.0, 6.022, -2.844], [4.015, 10.037, -2.844], [4.015, 2.007, -2.844], [4.015, 6.022, -2.844], [0.0, 0.0, -1.422], [8.029, 4.015, -1.422], [8.029, 8.029, -1.422], [4.015, 12.044, -1.422], [4.015, 4.015, -1.422], [4.015, 8.029, -1.422], [6.022, 0.0, 0.0], [6.022, 4.015, 0.0], [6.022, 8.029, 0.0], [2.007, 0.0, 0.0], [2.007, 4.015, 0.0], [2.007, 8.029, 0.0], [6.022, 10.037, 1.411], [6.022, 2.007, 1.411], [6.022, 6.022, 1.411], [2.007, 10.037, 1.411], [2.007, 2.007, 1.411], [2.007, 6.022, 1.411], [0.0, 10.037, 2.822], [0.0, 2.007, 2.822], [0.0, 6.022, 2.822], [4.015, 10.037, 2.822], [4.015, 2.007, 2.822], [4.015, 6.022, 2.822], [0.0, 0.0, 4.245], [8.029, 4.015, 4.245], [8.029, 8.029, 4.245], [4.015, 12.044, 4.245], [4.015, 4.015, 4.245], [4.015, 8.029, 4.245], [6.05, -0.058, 5.641], [6.049, 4.0, 5.73], [5.979, 7.954, 5.649], [1.995, 0.052, 5.709], [2.033, 4.024, 5.654], [1.982, 8.078, 5.684], [5.935, 9.948, 7.022], [6.362, 1.911, 7.055], [2.013, 6.026, 7.035], [2.154, 2.083, 7.128], [1.749, 10.098, 7.127], [5.832, 6.031, 7.166], [7.981, 6.006, 8.289], [4.336, 1.925, 8.297], [3.857, 9.94, 8.384], [7.72, 10.178, 8.615], [0.327, 1.982, 8.752], [3.806, 6.107, 8.757], [4.059, 11.939, 9.639], [0.284, 7.964, 9.596], [7.728, 4.111, 9.766], [3.001, 8.206, 9.905], [5.005, 2.885, 10.409], [1.334, 1.028, 10.987], [3.991, 5.14, 11.109], [6.756, 9.161, 11.177], [5.877, 6.827, 11.846], [1.353, 8.566, 11.859], [0.556, 10.866, 11.886], [6.576, 4.511, 11.9], [2.961, 2.85, 11.924], [3.913, 0.583, 11.95], [0.534, 6.069, 12.305], [3.249, 10.162, 12.32], [5.941, 1.909, 12.478], [5.865, 11.206, 12.618], [0.489, 3.131, 12.653], [3.238, 7.161, 12.695], [5.213, 8.716, 13.325], [2.48, 4.729, 13.372], [7.86, 0.645, 13.386], [7.589, 8.64, 13.564], [4.847, 4.603, 13.598], [2.198, 0.588, 13.624], [6.643, 6.196, 14.257], [1.318, 10.222, 14.275], [3.949, 2.216, 14.313], [1.328, 7.213, 14.399], [6.675, 3.202, 14.448], [4.029, 11.225, 14.45], [1.253, 2.578, 15.136], [3.963, 6.594, 15.129], [6.631, 10.617, 15.12], [0.548, 4.915, 15.116], [3.25, 8.926, 15.104], [5.902, 0.899, 15.164], [3.152, 4.078, 15.735], [5.862, 8.085, 15.691], [0.497, 0.037, 15.746], [5.888, 4.997, 16.189], [0.541, 9.008, 16.175], [3.21, 0.982, 16.213], [5.209, 2.642, 16.855], [7.895, 6.659, 16.817], [2.541, 10.675, 16.841], [7.555, 2.666, 16.889], [2.208, 6.682, 16.845], [4.888, 10.691, 16.865], [3.998, 8.2, 17.591], [6.651, 0.156, 17.665], [1.311, 4.185, 17.622], [3.966, 5.204, 17.706], [6.649, 9.206, 17.679], [1.283, 1.184, 17.716], [6.658, 4.583, 18.492], [1.332, 8.591, 18.462], [3.969, 0.548, 18.517], [5.919, 6.905, 18.503], [0.553, 10.91, 18.519], [3.228, 2.881, 18.512], [0.525, 6.038, 19.12], [3.219, 10.053, 19.142], [5.856, 2.027, 19.151], [3.258, 7.018, 19.565], [5.877, 11.044, 19.639], [0.602, 3.008, 19.624], [2.542, 4.65, 20.191], [5.233, 8.694, 20.158], [7.89, 0.661, 20.206], [4.899, 4.67, 20.203], [7.581, 8.685, 20.142], [2.206, 0.655, 20.25]]}, "structure_relaxed_in_r2scan": {"lattice_angstrom": [[8.029, 0.0, 0.0], [0.0, 12.044, 0.0], [-1.762, -4.818, 37.175]], "species": ["Re", "Re", "Re", "Re", "Re", "Re", "Si", "Re", "Si", "Re", "Si", "Re", "Si", "Si", "Si", "Si", "Si", "Si", "Si", "Si", "Re", "Re", "Si", "Re", "Ga", "Ga", "Ga", "Ga", "As", "As", "As", "As", "As", "As", "Al", "Al", "Al", "Al", "Al", "Al", "As", "As", "As", "As", "As", "As", "Ga", "Ga", "Ga", "Ga", "Ga", "Ga", "As", "As", "As", "As", "As", "As", "Al", "Al", "Al", "Al", "Al", "Al", "As", "As", "As", "As", "As", "As", "Ga", "Ga", "Ga", "Ga", "Ga", "Ga", "As", "As", "As", "As", "As", "As", "Al", "Al", "Al", "Al", "Al", "Al", "As", "As", "As", "As", "As", "As", "Ga", "Ga", "Ga", "Ga", "Ga", "Ga", "As", "As", "As", "As", "As", "As", "Al", "Al", "Al", "Al", "Al", "Al", "As", "As", "As", "As", "As", "As", "Ga", "Ga", "Ga", "Ga", "Ga", "Ga", "Al", "Al", "Si", "Re", "Si", "Re", "Si", "Re", "Si", "Si", "Si", "Si", "Si", "Si", "Re", "Re", "Re", "Si", "Si", "Si", "Re", "Re", "Re", "Re", "Re", "Re", "Re", "Re", "Re", "Si", "Si", "Si", "Si", "Si", "Si", "Si", "Si", "Si", "Re", "Re", "Re", "Si", "Si", "Si", "Re", "Re", "Re", "Re", "Re", "Re", "Re", "Re", "Re", "Si", "Si", "Si", "Si", "Si", "Si", "Si", "Si", "Si", "Re", "Re", "Re", "Si", "Si", "Si"], "cartesian_positions_angstrom": [[3.05, 3.01, -16.255], [5.696, 7.022, -16.252], [0.419, 11.036, -16.258], [0.422, 8.008, -16.136], [3.099, -0.04, -16.151], [5.703, 3.972, -16.062], [7.576, 5.737, -15.411], [5.828, 11.419, -15.314], [2.258, 9.742, -15.272], [0.396, 3.462, -15.214], [4.886, 1.674, -15.23], [3.07, 7.409, -15.144], [7.844, 0.997, -14.71], [5.163, 8.985, -14.712], [2.412, 4.881, -14.615], [2.205, 1.906, -14.289], [7.657, 9.764, -14.278], [4.907, 5.768, -14.218], [3.989, 11.142, -13.84], [6.539, 3.063, -13.765], [6.936, 7.406, -13.75], [1.65, 11.649, -13.686], [1.272, 7.512, -13.523], [4.134, 3.405, -13.478], [0.166, 4.968, -12.887], [7.174, 11.717, -12.844], [4.18, 7.891, -12.692], [3.64, 1.144, -12.201], [2.206, 4.119, -11.605], [5.941, 3.935, -11.509], [6.277, 7.979, -11.346], [2.165, 8.079, -11.325], [1.604, 0.089, -11.184], [5.631, 12.059, -11.115], [1.921, 2.215, -10.004], [2.178, 5.998, -9.999], [6.053, 5.972, -9.999], [5.963, 9.955, -9.908], [1.999, 10.09, -9.899], [6.042, 2.077, -9.872], [0.081, 5.963, -8.617], [3.955, 2.07, -8.548], [7.997, 10.028, -8.522], [4.098, 6.011, -8.496], [0.004, 2.074, -8.472], [3.987, 9.993, -8.473], [0.005, 7.984, -7.15], [4.007, 0.03, -7.128], [0.001, 0.007, -7.104], [0.006, 4.056, -7.061], [4.016, 4.016, -7.071], [4.02, 8.002, -7.053], [6.013, 0.009, -5.69], [6.023, 4.023, -5.658], [6.048, 8.02, -5.676], [2.009, 0.001, -5.683], [2.013, 4.023, -5.654], [1.989, 8.015, -5.678], [6.022, 10.037, -4.256], [6.022, 2.007, -4.256], [6.022, 6.022, -4.256], [2.007, 10.037, -4.256], [2.007, 2.007, -4.256], [2.007, 6.022, -4.256], [0.0, 10.037, -2.844], [0.0, 2.007, -2.844], [0.0, 6.022, -2.844], [4.015, 10.037, -2.844], [4.015, 2.007, -2.844], [4.015, 6.022, -2.844], [0.0, 0.0, -1.422], [8.029, 4.015, -1.422], [8.029, 8.029, -1.422], [4.015, 12.044, -1.422], [4.015, 4.015, -1.422], [4.015, 8.029, -1.422], [6.022, 0.0, 0.0], [6.022, 4.015, 0.0], [6.022, 8.029, 0.0], [2.007, 0.0, 0.0], [2.007, 4.015, 0.0], [2.007, 8.029, 0.0], [6.022, 10.037, 1.411], [6.022, 2.007, 1.411], [6.022, 6.022, 1.411], [2.007, 10.037, 1.411], [2.007, 2.007, 1.411], [2.007, 6.022, 1.411], [0.0, 10.037, 2.822], [0.0, 2.007, 2.822], [0.0, 6.022, 2.822], [4.015, 10.037, 2.822], [4.015, 2.007, 2.822], [4.015, 6.022, 2.822], [0.0, 0.0, 4.245], [8.029, 4.015, 4.245], [8.029, 8.029, 4.245], [4.015, 12.044, 4.245], [4.015, 4.015, 4.245], [4.015, 8.029, 4.245], [6.046, -0.064, 5.638], [6.046, 3.99, 5.723], [5.98, 7.956, 5.645], [2.003, 0.045, 5.701], [2.025, 4.024, 5.647], [1.986, 8.073, 5.681], [5.964, 9.946, 7.036], [6.342, 1.899, 7.062], [1.996, 6.021, 7.045], [2.13, 2.082, 7.126], [1.777, 10.086, 7.136], [5.82, 6.027, 7.164], [7.965, 5.987, 8.298], [4.304, 1.934, 8.297], [3.889, 9.92, 8.408], [7.764, 10.137, 8.618], [0.3, 1.942, 8.749], [3.798, 6.082, 8.745], [4.051, 11.944, 9.642], [0.189, 7.891, 9.688], [7.7, 4.075, 9.757], [2.963, 8.179, 9.884], [4.979, 2.888, 10.412], [1.336, 1.022, 11.007], [4.003, 5.132, 11.105], [6.681, 9.2, 11.151], [5.86, 6.882, 11.798], [1.371, 8.55, 11.867], [0.493, 10.846, 11.897], [6.591, 4.536, 11.911], [2.955, 2.872, 11.913], [3.891, 0.585, 11.966], [0.57, 6.076, 12.307], [3.244, 10.168, 12.328], [5.926, 1.944, 12.471], [5.879, 11.227, 12.588], [0.494, 3.112, 12.625], [3.273, 7.156, 12.675], [5.214, 8.741, 13.376], [2.478, 4.748, 13.393], [7.838, 0.662, 13.397], [7.583, 8.634, 13.582], [4.846, 4.598, 13.627], [2.181, 0.569, 13.669], [6.637, 6.225, 14.231], [1.3, 10.247, 14.247], [3.913, 2.242, 14.284], [1.354, 7.211, 14.383], [6.691, 3.188, 14.428], [4.041, 11.212, 14.42], [1.255, 2.61, 15.095], [3.975, 6.652, 15.098], [6.623, 10.679, 15.094], [0.54, 4.945, 15.134], [3.227, 8.961, 15.136], [5.863, 0.934, 15.172], [3.181, 4.111, 15.731], [5.902, 8.107, 15.708], [0.522, 0.043, 15.748], [5.91, 5.026, 16.184], [0.559, 9.051, 16.18], [3.226, 1.005, 16.217], [5.206, 2.665, 16.839], [7.91, 6.697, 16.796], [2.54, 10.693, 16.83], [7.557, 2.69, 16.89], [2.226, 6.705, 16.854], [4.892, 10.711, 16.873], [4.035, 8.221, 17.585], [6.671, 0.172, 17.66], [1.338, 4.19, 17.597], [3.974, 5.228, 17.699], [6.663, 9.238, 17.682], [1.276, 1.195, 17.708], [6.679, 4.626, 18.491], [1.348, 8.606, 18.476], [3.983, 0.555, 18.523], [5.938, 6.93, 18.486], [0.566, 10.922, 18.515], [3.233, 2.885, 18.486], [0.562, 6.062, 19.078], [3.23, 10.07, 19.126], [5.854, 2.064, 19.12], [3.264, 7.042, 19.529], [5.889, 11.052, 19.607], [0.602, 3.029, 19.586], [2.556, 4.664, 20.179], [5.245, 8.696, 20.18], [7.884, 0.671, 20.215], [4.912, 4.658, 20.165], [7.595, 8.688, 20.13], [2.2, 0.649, 20.216]]}}], "notes_on_the_results": {"notes": ["the search could add or remove atoms at the chemical potentials given, as if from a reservoir, and the interface energy includes what that gained; had the two crystals been their only source, with pure elements left over or the alloy's proportions shifted, the same cells would give 1.96 J/m², or less if those elements reacted in turn", "along (001) this ordered alloy is a stack of pure planes, and the search tried only three of each face's four endings, so which parent compound's layer meets the contact, and a surplus of up to a plane, may come from that limit or from only a slight preference"]}, "run_times": ["structure search with the learned potential PET-MAD, 4 runs (165 to 198 atoms): 918 to 1,146 s each on 16 vCPUs (AMD EPYC).", "r²SCAN relaxation in our DFT code, 2 runs (192 to 198 atoms): 465 to 496 s each on 16 vCPUs (AMD EPYC).", "r²SCAN single point in our DFT code (198 atoms): 228 s on 60 vCPUs (AMD EPYC).", "r²SCAN single point in our DFT code (192 atoms): 566 s on 16 vCPUs (Intel Xeon)."]}